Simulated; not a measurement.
{"formula": "LaMgCuP2", "space_group": "P3m1", "property": "spin–orbit splittings at the band edges", "method": {"name": "r²SCAN with spin–orbit coupling", "program": "dft", "known_error": "In our tests on 11 semiconductors with no atom heavier than tellurium, r²SCAN's split-off energies were typically 5% under the measured ones (in Carrier and Wei, arXiv:cond-mat/0403409), while its gaps are usually too narrow, and its spin splittings have had only one test against measurement (Sakano et al., arXiv:1205.3005)."}, "notes": ["The bands, and so the gap, were made self-consistent with spin–orbit coupling, with no atom moved."], "values": {"r²SCAN_gap_without_the_coupling_eV": 0.72, "r²SCAN_gap_with_the_coupling_eV": 0.71, "valence_top_at": "Γ", "conduction_bottom_at": "L", "valence_spin_splitting_meV": 0, "valence_spin_splitting_coefficient_α_eV_Å": "under 0.05", "conduction_spin_splitting_meV": 0, "conduction_spin_splitting_coefficient_α_eV_Å": "under 0.05"}, "structure": {"cell": {"a": 4.147, "c": 6.924}, "sites": [["La", "1a", 0, 0, 0], ["Mg", "1b", "1/3", "2/3", 0.4027], ["Cu", "1c", "2/3", "1/3", 0.6588], ["P", "1b", "1/3", "2/3", 0.7597], ["P", "1c", "2/3", "1/3", 0.2787]], "relaxed_in": "r²SCAN", "starting_structure": "a guess, made by putting other elements into another crystal's structure, and relaxing or resizing it with learned potentials"}, "ground_state": {"method": "r²SCAN", "program": "dft", "energy_above_hull_meV_per_atom": 0, "magnetic_order": "none"}, "notes_on_the_results": {"notes": ["Without the coupling, neither edge is a threefold level that lies clear of the other bands, so no split-off energy is given.", "Spins at the valence edge: the band's two branches lie within 1 meV of each other. Near Γ they have no splitting that is linear in k, or one with a coefficient under 0.05 eV Å. The fit gives about 0.024, which is too small to be resolved here.", "Spins at the conduction edge: the band's two branches lie within 1 meV of each other. Near L they have no splitting that is linear in k, or one with a coefficient under 0.05 eV Å. The fit gives about 0.042, which is too small to be resolved here.", "The remaining notes are on the crystal's structure and ground state.", "At its size, the gap in r²SCAN is typically 20 to 40% too narrow, by our tests, and can be under half the real one."]}, "run_times": {"this_property": ["r²SCAN+SOC single point with band energies (5 atoms, 196 k-points, with a search for the band edges over many further k-points): 12 s on 16 vCPUs (AMD EPYC)."]}}